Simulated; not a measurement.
{"formula": "Ba2Rh3AuSn4", "space_group": "P-4m2", "property": "optical response and colour of a metal", "method": {"name": "r²SCAN", "program": "dft", "known_error": "In our tests on 21 metals, its reflectance near 633 nm missed the measured one by 4 percentage points in the median, but by 19 to 28 in copper, TiN and AuAl₂, and in an earlier test by 38 in VN."}, "notes": ["The spectrum is that of independent particles, without local fields or spin–orbit coupling. The free electrons' damping isn't calculated, but taken as 0.1 eV. The transitions between bands are smeared by 0.1 eV, and their lifetimes, which would smooth peaks and dips, are left out.", "A reflectance is a flat surface's at normal incidence, and the colour is that of its mirror reflection in daylight. They and ε are means over polarisations. The film is free-standing and has that mean ε, and the sunlight is AM1.5G. The sphere is far smaller than the wavelength, and a value for a range is a mean over photon energy. The dip is the lowest clear local minimum from 390 to 750 nm, and its place is only rough.", "The lowest plasmon is taken as the first energy at which ε₁ rises through zero with an ε₂ under 2, or under 5 if that zero is sharp. The strongest peak of energy loss can lie far higher. Over 8 eV ε₁ often grazes zero, so the plasmon can be many eV wide, and another zero could have counted. Its energy hasn't been tested against measurement."], "structure": {"cell": {"a": 4.759, "c": 10.625}, "sites": [["Ba", "2g", 0, 0.5, 0.2452], ["Rh", "1a", 0, 0, 0], ["Rh", "2g", 0, 0.5, 0.6212], ["Au", "1b", 0.5, 0.5, 0], ["Sn", "1c", 0.5, 0.5, 0.5], ["Sn", "1d", 0, 0, 0.5], ["Sn", "2g", 0, 0.5, 0.8728]], "relaxed_in": "r²SCAN", "starting_structure": "a calculated one from the Alexandria database"}, "values": {"unscreened_plasma_energy_of_free_electrons_eV": 3.87, "least_unscreened_plasma_energy_over_polarisations_eV": 2.23, "polarisation_of_plasmon_and_onset": "across c", "lowest_plasmon_eV": 11.23, "interband_onset_eV": null, "reflectance_percent": {"450 nm": 43, "550 nm": 56, "633 nm": 62, "650 nm": 61}, "permittivity_at_633_nm": {"ε1": -8.1, "ε2": 14}, "dip_in_reflectance": {"wavelength_nm": 720, "reflectance_percent": 57}, "interband_ε2": {"0.5 eV": 82, "0.75 eV": 49, "1 eV": 31, "1.25 eV": 20, "1.5 eV": 14, "2 eV": 12, "3 eV": 6.4, "5 eV": 6.3}, "plasmonic_quality_−ε1/ε2_at_633_nm": 0.6, "colour_CIELAB": {"L*": 79, "a*": 2, "b*": 13, "C*": 13}, "sunlight_absorbed_by_an_opaque_piece_percent": 38, "daylight_through_a_10_nm_film_percent": 41, "width_of_hyperbolic_range_eV": 0.0, "absorption_of_a_small_sphere_in_water_um2_per_um3": {"400 to 700 nm": 30, "700 to 1350 nm": 6.7}, "mean_interband_ε2_from_800_to_2500_nm": 35}, "ground_state": {"method": "r²SCAN", "program": "dft", "energy_above_hull_meV_per_atom": 62, "magnetic_order": "none"}, "notes_on_the_results": {"notes": ["The free electrons' plasma energy is 3.87 eV (4.5 across c and 2.2 along c). The plasmon is given for light polarised across c, where the crystal conducts best. That polarisation's ε₁ first rises through zero at 3.30 eV, but with an ε₂ of 6.1 that is too damped to count as a plasmon. The lowest zero that is sharp, or has little loss, is the plasmon at 11.23 eV.", "Up to 8 eV, the mean ε₂ of the transitions between bands has a local peak of 6.8 at 5.8 eV. For light polarised across c, the ε₂ of the transitions between bands is already over 1 at 0.3 eV, the lowest energy that is looked at, so no onset is given. A clear window, in which it stays under 1 just above the plasmon, is looked for only where the plasmon lies under 5 eV.", "At 633 nm, depending on the polarisation, it reflects 64% across c and 59% along c, a contrast of 4 points by the unrounded values.", "Between 0.5 and 5 eV, a small sphere of it in water absorbs with its most prominent peak at 3.16 eV, where its cross-section for each volume is 46 μm² per μm³ and ε is −0.45 + 5.0i. The sphere's plasmon needs ε₁ near −3.5 and a small ε₂.", "From 5.93 eV to 7.03 eV, ε₁ is negative for one polarisation and positive for another, and that is the widest of several such stretches. But to count as hyperbolic it has to be larger in size than ε₂ in both, and no such range is 0.05 eV wide. Within that stretch it comes nearest at 6.68 eV, where ε is −1.5 + 5.9i across c and 0.29 + 5.2i along c."]}, "run_times": {"this_property": ["r²SCAN single point with independent-particle optics (10 atoms, 256 k-points, 128-point k-mesh for the optics, 170 bands, k·p interpolation between the k-points): 2.1 min on 4 vCPUs (Intel Xeon)."]}}